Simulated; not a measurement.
{"formula": "CaMg2PtAl3Ge2", "space_group": "Amm2", "property": "Bader charges", "method": {"name": "r²SCAN, with Bader's analysis of the density", "program": "our DFT code", "known_error": "In our tests on over 100 crystals, our DFT code's and VASP's mean charges of an element differed by 0.01 e in the median, and by about 0.3 e at most, in perchlorates, where our DFT code's match a calculation with all the electrons."}, "notes": ["A Bader charge is not an oxidation state: in a salt it's usually smaller, and in an alloy it also counts how the atoms share the space.", "Our own script averages the atoms' charges, and gives any maximum of the density on a bond between two like atoms of a non-metal or metalloid to those atoms.", "Electrons between the atoms, as in an electride, count as an atom's unless the density has a maximum there.", "The values leave out spin–orbit coupling."], "values": {"mean_charges_e": {"Ca": 1.31, "Mg": 1.61, "Pt": -4.15, "Al": 1.52, "Ge": -2.47}, "mean_basin_volumes_Å3": {"Ca": 12.8, "Mg": 6.4, "Pt": 39.6, "Al": 9.9, "Ge": 35.1}}, "structure": {"cell": {"a": 4.125, "b": 11.869, "c": 6.744}, "sites": [["Ca", "2a", 0, 0, 0], ["Mg", "4d", 0, 0.2036, 0.3747], ["Pt", "2a", 0, 0, 0.5581], ["Al", "2b", 0.5, 0, 0.335], ["Al", "4e", 0.5, 0.1194, 0.6892], ["Ge", "4e", 0.5, 0.1733, 0.0705]], "relaxed_in": "r²SCAN", "starting_structure": "a calculated one from the Open Quantum Materials Database"}, "ground_state": {"method": "r²SCAN", "program": "our DFT code", "energy_above_hull_meV_per_atom": 39, "magnetic_order": "none"}, "run_times": {"this_property": ["Our DFT code, r²SCAN single point with Bader charges (9 atoms, 540 k-points): 74 s on 4 vCPUs (Intel Xeon)."]}}